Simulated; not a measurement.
{"material": "amorphous SiO₂/largely crystalline HfO₂ with an oxide layer of 50% Pm and 50% Sm, at 10.9×10¹⁴ cations/cm²", "family": "thinner and thicker dipole layers between amorphous silica and largely crystalline hafnia", "design": {"dopant": "Pm", "codopant": "Sm", "share": 50, "cations": 12}, "added_cations_1e14_per_cm2": {"Pm": 5.44, "Sm": 5.44}, "method": "Learned potentials made this structure. NEP89 quenched the two films, and PET-MAD relaxed them, and then, with every mass set to 25 u, melted the middle of the stack at 5000 K, held it at 3200 K for 4.5 ps, cooled it to 1400 K in 9 ps and then to 100 K, and relaxed it. r²SCAN in our DFT code at 500 eV (PAW, Γ point, dipole correction) then relaxed it for up to 12 steps, towards 0.12 eV/Å. Atoms tagged 0 stayed where the potentials put them, and those tagged 2 moved as one body. The undoped stacks' and crystalline oxides' values were calculated beforehand in our DFT code, with the same PAW files. A threshold shift is the vacuum step of a blank, which is the same stack with a layer of HfO₂, less this stack's. The learned potential is poor for open 4f shells, so it melted La in place of Pm, and only the DFT relaxation tells the two apart. There Pm is trivalent, with its 4f electrons held in the core, so their levels are left out of the gap. The learned potential is poor for open 4f shells, so it melted Y in place of Sm, and only the DFT relaxation tells the two apart. There Sm is trivalent, with its 4f electrons held in the core, so their levels are left out of the gap. The blank's layer has as many cations as this one. What HSE06 adds to the blank is taken from a blank with eight. No cell was tested for whether bonds still join the silica to the hafnia.", "check_against_measurements": "At this dose the method failed its check. With La, Al and Y, mean shifts from the blank were 0.37 V off, where predicting no shift gives 0.29, though the three came out in the measured order. From the stack with no layer, which wasn't the check's zero, they were 0.20 V off. The measured values were interpolated or scaled from other doses, and the other elements and quantities are unchecked at this one. No measured shift was compared for Pm. No measured shift was compared for Sm.", "limits": "There is no silicon channel, gate metal or fixed charge, and the layer was put at the interface by hand. The potentials have no explicit long-range electrostatics. PET-MAD's energies favour large dipoles more than r²SCAN's do, so it probably exaggerates differences between layers. The slab's free faces can set its gap. The melt's height is fixed by an assumed volume for each oxide, which the added thickness mostly repeats.", "note": "This is one small glass. Its step scatters from glass to glass by 0.6 to 1.2 V, depending on the layer, so only the mean of many is a prediction. A state's shares are as our DFT code divides it among the atoms, and another division would give other shares.", "caution": "Some of these results are doubtful; see the notes after them.", "zero_of_the_shifts": "The blank only adds HfO₂ to HfO₂, which should shift nothing, yet its vacuum step lies 0.41 ± 0.05 V from that of the stack with no layer, for an unknown cause. So the zero of these shifts is unsure by about that much, and those from the blank were mostly more negative than the measured ones.", "threshold_shift_of_all_cells_V": {"mean": -0.766, "standard_error": 0.071, "cells": 128, "mean_from_the_stack_with_no_layer": -0.356}, "r2SCAN": {"vacuum_step_hafnia_less_silica_eV": -1.854, "slab_gap_eV": 3.346, "highest_filled_state_shares": {"O": 0.95, "Si": 0.02, "Hf": 0.02, "Sm": 0.01, "Pm": 0.0}, "lowest_empty_state_shares": {"O": 0.41, "Si": 0.0, "Hf": 0.58, "Sm": 0.01, "Pm": 0.0}, "threshold_shift_V": 0.062, "largest_force_left_eV_per_angstrom": 0.361, "dopants": {"Pm": {"effective_coordination_number": 5.43, "oxygen_bond_angstrom": 2.358, "share_of_its_oxygens_on_Si": 0.33, "share_of_its_oxygens_on_Hf": 0.58}, "Sm": {"effective_coordination_number": 6.06, "oxygen_bond_angstrom": 2.358, "share_of_its_oxygens_on_Si": 0.25, "share_of_its_oxygens_on_Hf": 0.69}}, "Si_O_Si_bridges": 42, "oxygens_on_one_Si": 12, "O_O_bonds": 0}, "structure_from_the_learned_potentials": {"cell_angstrom": [10.5, 10.5, 31.0], "elements": "O O O O O O Si Si Si O O O Si O Si Si Si Si O O O O O Si O O O Si O O Si O O O Si O O O Si O O Si O O O O O Si Si O Si O O O O O Si O O Si O Si O Si Si Si O O Si O O O O Hf Hf O Hf Hf O O Hf O O O Hf O O O O O O O Hf O Hf O O O O O Hf Hf O O O Hf Hf Hf O Hf O Hf O O O Hf O Hf O O O O O Hf O O O O O Hf O O Hf O Hf O O O Hf O O Hf Hf O O Sm O O O Sm O O O O Pm O Sm Sm Pm O O Sm Pm Pm Pm O Pm O O Sm O O O O", "tags": "110011000000110100011000011101011011011011000001000010111000010101010111122221121222212121222121212221222112111121121212212111122212111111112212111111111111111111111111111111", "positions_angstrom": [[1.038, 6.315, 11.732], [3.334, 5.367, 10.916], [2.245, 6.961, 6.182], [9.739, 0.756, 5.395], [0.28, 1.378, 11.144], [6.666, 10.123, 10.648], [4.377, 3.445, 6.963], [8.325, 4.834, 6.744], [2.793, 5.748, 7.11], [3.972, 4.904, 6.331], [1.731, 2.239, 9.033], [9.006, 8.667, 5.723], [3.894, 6.795, 17.167], [4.316, 9.16, 13.24], [6.05, 4.673, 8.971], [7.68, 0.215, 11.771], [5.438, 9.182, 6.799], [8.047, 7.608, 6.52], [8.058, 1.578, 7.166], [1.111, 10.049, 12.794], [4.004, 7.878, 10.726], [2.16, 9.079, 7.932], [0.265, 2.458, 6.972], [9.608, 6.411, 8.754], [4.755, 3.789, 8.523], [7.031, 3.99, 10.081], [3.19, 6.935, 13.009], [0.224, 10.256, 11.468], [3.973, 8.956, 6.124], [7.87, 1.811, 11.413], [6.451, 1.424, 7.044], [5.266, 2.567, 11.208], [2.615, 2.389, 11.395], [10.213, 9.863, 7.602], [10.281, 5.318, 11.453], [0.442, 3.918, 10.835], [1.187, 9.284, 5.525], [5.556, 6.056, 9.609], [4.051, 1.576, 11.562], [9.506, 5.06, 7.856], [9.386, 6.018, 10.29], [2.444, 5.668, 12.271], [5.422, 9.258, 8.442], [1.712, 4.614, 7.582], [3.032, 2.526, 6.849], [6.487, 8.022, 6.393], [5.645, 2.652, 6.332], [4.016, 6.475, 9.899], [9.346, 2.083, 6.306], [3.34, 6.514, 8.423], [2.411, 8.58, 6.396], [6.914, 4.845, 7.59], [5.851, 7.162, 12.449], [8.411, 7.38, 8.129], [0.615, 9.475, 10.087], [7.198, 0.249, 13.341], [1.234, 2.53, 10.539], [0.404, 7.352, 8.526], [8.251, 6.157, 5.806], [1.647, 2.975, 7.604], [6.047, 0.08, 6.24], [4.435, 7.855, 12.331], [5.942, 1.275, 8.576], [6.784, 3.046, 11.372], [10.173, 9.781, 5.981], [5.526, 10.49, 9.527], [8.738, 3.546, 5.822], [4.204, 0.398, 10.412], [0.667, 8.96, 8.546], [6.986, 3.7, 12.824], [9.716, 4.564, 16.759], [8.437, 6.87, 15.36], [3.067, 2.795, 15.605], [2.057, 4.232, 24.072], [9.054, 4.226, 24.079], [0.306, 0.091, 23.781], [0.311, 6.816, 25.174], [8.865, 3.431, 20.211], [8.841, 2.561, 18.435], [7.308, 5.341, 23.794], [8.898, 8.717, 19.862], [7.308, 0.092, 23.788], [5.56, 5.672, 25.605], [0.29, 2.812, 23.59], [3.807, 1.563, 25.174], [9.368, 1.746, 21.263], [2.056, 0.423, 25.591], [5.578, 0.006, 21.879], [5.554, 2.86, 25.558], [4.19, 7.799, 20.765], [2.066, 8.116, 25.537], [3.824, 8.065, 23.585], [0.302, 1.564, 25.173], [0.51, 7.901, 15.238], [3.815, 6.818, 25.173], [7.486, 4.964, 19.87], [9.061, 8.113, 25.551], [8.618, 1.247, 16.18], [2.061, 5.676, 25.597], [2.049, 2.862, 25.54], [5.561, 9.477, 24.069], [0.295, 5.702, 21.579], [9.057, 0.418, 25.598], [3.81, 0.092, 23.779], [5.565, 8.114, 25.548], [10.131, 2.528, 16.785], [7.445, 0.729, 21.47], [5.56, 4.227, 24.081], [1.356, 2.441, 18.094], [3.696, 0.768, 21.444], [2.099, 4.628, 21.989], [4.834, 3.681, 16.383], [5.552, 0.417, 25.596], [3.27, 10.401, 15.653], [0.185, 4.429, 20.047], [7.305, 1.564, 25.181], [9.494, 7.1, 20.954], [9.056, 9.477, 24.072], [0.416, 9.578, 19.947], [9.064, 5.67, 25.602], [3.815, 2.813, 23.592], [8.98, 9.793, 21.916], [3.812, 5.34, 23.789], [2.41, 8.562, 20.015], [5.537, 5.057, 21.878], [6.077, 3.81, 18.045], [4.249, 2.459, 20.55], [9.048, 2.861, 25.556], [7.303, 2.81, 23.596], [2.059, 9.481, 24.065], [9.028, 4.646, 22.035], [0.307, 5.338, 23.788], [3.676, 6.076, 21.586], [2.145, 9.761, 21.963], [0.359, 0.359, 21.52], [6.96, 2.495, 20.625], [7.576, 10.445, 19.629], [7.091, 7.912, 20.25], [2.699, 1.369, 16.92], [4.486, 1.919, 17.635], [0.305, 8.063, 23.588], [7.313, 6.817, 25.18], [5.587, 3.921, 20.02], [7.314, 8.062, 23.59], [6.107, 2.136, 15.471], [7.964, 2.236, 14.26], [3.826, 5.014, 19.915], [1.793, 6.981, 21.1], [2.055, 4.532, 13.333], [2.203, 3.425, 19.892], [4.021, 1.278, 13.131], [9.428, 5.252, 12.807], [1.79, 1.694, 21.18], [9.123, 9.981, 11.732], [1.684, 2.056, 13.832], [0.874, 1.07, 15.923], [5.256, 0.107, 14.744], [7.458, 6.336, 21.645], [7.154, 5.897, 13.646], [8.867, 8.147, 17.983], [3.004, 7.694, 18.308], [2.397, 8.724, 14.494], [7.6, 5.757, 17.373], [0.137, 5.576, 14.931], [9.175, 9.006, 15.904], [3.614, 5.188, 17.037], [5.546, 8.959, 18.856], [6.262, 4.896, 15.569], [6.288, 10.023, 16.79], [6.907, 1.462, 17.586], [5.464, 6.966, 17.698], [3.628, 7.518, 15.771], [3.538, 10.267, 19.722], [10.053, 3.02, 14.662]]}, "structure_after_r2SCAN": {"cell_angstrom": [10.5, 10.5, 31.0], "elements": "O O O O O O Si Si Si O O O Si O Si Si Si Si O O O O O Si O O O Si O O Si O O O Si O O O Si O O Si O O O O O Si Si O Si O O O O O Si O O Si O Si O Si Si Si O O Si O O O O Hf Hf O Hf Hf O O Hf O O O Hf O O O O O O O Hf O Hf O O O O O Hf Hf O O O Hf Hf Hf O Hf O Hf O O O Hf O Hf O O O O O Hf O O O O O Hf O O Hf O Hf O O O Hf O O Hf Hf O O Sm O O O Sm O O O O Pm O Sm Sm Pm O O Sm Pm Pm Pm O Pm O O Sm O O O O", "tags": "110011000000110100011000011101011011011011000001000010111000010101010111122221121222212121222121212221222112111121121212212111122212111111112212111111111111111111111111111111", "positions_angstrom": [[0.991, 6.316, 11.749], [3.297, 5.362, 10.89], [2.245, 6.961, 6.182], [9.739, 0.756, 5.395], [0.292, 1.392, 11.132], [6.686, 10.128, 10.618], [4.377, 3.445, 6.963], [8.325, 4.834, 6.744], [2.793, 5.748, 7.11], [3.972, 4.904, 6.331], [1.731, 2.239, 9.033], [9.006, 8.667, 5.723], [4.481, 6.773, 16.749], [4.326, 9.19, 13.064], [6.05, 4.673, 8.971], [7.742, 0.183, 11.715], [5.438, 9.182, 6.799], [8.047, 7.608, 6.52], [8.058, 1.578, 7.166], [1.16, 10.069, 12.747], [4.043, 7.852, 10.699], [2.16, 9.079, 7.932], [0.265, 2.458, 6.972], [9.608, 6.411, 8.754], [4.755, 3.789, 8.523], [7.057, 3.925, 10.003], [3.183, 6.95, 12.967], [0.27, 10.266, 11.435], [3.973, 8.956, 6.124], [7.896, 1.804, 11.426], [6.451, 1.424, 7.044], [5.278, 2.456, 11.114], [2.652, 2.375, 11.353], [10.213, 9.863, 7.602], [10.272, 5.291, 11.413], [0.475, 3.924, 10.81], [1.187, 9.284, 5.525], [5.565, 6.034, 9.637], [4.065, 1.481, 11.528], [9.506, 5.06, 7.856], [9.368, 6.01, 10.282], [2.43, 5.704, 12.239], [5.422, 9.258, 8.442], [1.712, 4.614, 7.582], [3.032, 2.526, 6.849], [6.487, 8.022, 6.393], [5.645, 2.652, 6.332], [4.02, 6.459, 9.885], [9.346, 2.083, 6.306], [3.34, 6.514, 8.423], [2.411, 8.58, 6.396], [6.914, 4.845, 7.59], [5.877, 7.126, 12.488], [8.411, 7.38, 8.129], [0.685, 9.488, 10.069], [7.336, 0.159, 13.292], [1.25, 2.526, 10.526], [0.404, 7.352, 8.526], [8.251, 6.157, 5.806], [1.647, 2.975, 7.604], [6.047, 0.08, 6.24], [4.466, 7.816, 12.294], [5.942, 1.275, 8.576], [6.769, 2.995, 11.282], [10.173, 9.781, 5.981], [5.528, 10.482, 9.512], [8.738, 3.546, 5.822], [4.177, 0.325, 10.366], [0.667, 8.96, 8.546], [6.886, 3.735, 12.69], [10.025, 4.435, 16.582], [8.567, 6.693, 15.16], [3.434, 2.687, 15.322], [2.652, 3.918, 23.793], [9.649, 3.912, 23.799], [0.9, -0.224, 23.502], [0.905, 6.501, 24.895], [9.457, 3.161, 19.938], [9.266, 2.364, 18.158], [7.903, 5.027, 23.514], [9.502, 8.409, 19.579], [7.903, -0.222, 23.508], [6.154, 5.358, 25.326], [0.884, 2.498, 23.31], [4.401, 1.248, 24.894], [9.967, 1.443, 20.956], [2.65, 0.108, 25.312], [6.2, -0.354, 21.65], [6.149, 2.546, 25.279], [4.788, 7.488, 20.486], [2.66, 7.801, 25.258], [4.419, 7.75, 23.306], [0.896, 1.25, 24.894], [0.653, 7.749, 15.141], [4.41, 6.504, 24.894], [8.039, 4.659, 19.569], [9.656, 7.799, 25.272], [8.968, 1.01, 15.954], [2.656, 5.362, 25.318], [2.644, 2.548, 25.26], [6.155, 9.163, 23.79], [0.901, 5.4, 21.277], [9.652, 0.103, 25.319], [4.404, -0.222, 23.5], [6.16, 7.8, 25.269], [10.433, 2.368, 16.474], [8.048, 0.421, 21.206], [6.155, 3.912, 23.802], [1.483, 2.13, 17.845], [4.315, 0.447, 21.233], [2.687, 4.341, 21.712], [5.15, 3.494, 16.236], [6.146, 0.103, 25.317], [3.669, 10.15, 15.967], [0.747, 4.167, 19.748], [7.899, 1.25, 24.901], [10.107, 6.811, 20.656], [9.651, 9.162, 23.792], [1.019, 9.3, 19.648], [9.658, 5.356, 25.323], [4.409, 2.499, 23.313], [9.582, 9.491, 21.644], [4.407, 5.025, 23.509], [3.012, 8.304, 19.724], [6.097, 4.708, 21.637], [6.55, 3.499, 17.804], [4.908, 2.148, 20.456], [9.642, 2.546, 25.277], [7.897, 2.496, 23.316], [2.653, 9.167, 23.786], [9.631, 4.335, 21.759], [0.901, 5.024, 23.508], [4.245, 5.765, 21.291], [2.729, 9.428, 21.691], [0.957, 0.059, 21.233], [7.557, 2.153, 20.305], [8.143, 10.13, 19.373], [7.677, 7.649, 19.962], [2.936, 1.316, 16.65], [4.258, 2.35, 17.787], [0.899, 7.749, 23.309], [7.907, 6.503, 24.901], [6.145, 3.6, 19.792], [7.909, 7.748, 23.311], [6.214, 1.734, 15.568], [7.99, 2.318, 14.172], [4.455, 4.76, 19.617], [2.389, 6.67, 20.728], [2.047, 4.57, 13.313], [2.826, 3.078, 19.486], [4.028, 1.192, 13.09], [9.387, 5.162, 12.746], [2.412, 1.348, 20.894], [9.171, 9.94, 11.608], [1.895, 2.2, 13.639], [1.269, 0.974, 15.503], [5.558, -0.368, 14.773], [8.022, 6.052, 21.383], [7.226, 5.806, 13.536], [9.361, 7.816, 17.739], [3.63, 7.562, 17.983], [2.448, 8.858, 14.474], [7.997, 5.424, 17.168], [0.165, 5.533, 14.721], [9.206, 8.779, 15.772], [4.113, 5.198, 16.577], [6.117, 8.586, 18.694], [6.85, 4.384, 15.333], [6.914, 9.603, 16.662], [7.406, 1.179, 17.556], [6.045, 6.783, 17.34], [4.306, 7.644, 15.413], [4.253, 9.956, 19.509], [10.24, 2.956, 14.457]]}, "notes_on_the_results": {"known_limit": "Where our DFT code holds a lanthanide's 4f shell in the core, it uses pslibrary's PAW files with an added f projector. That projector was set by agreement with VASP, so a repeat in VASP isn't wholly independent. "}, "run_times": ["melt and quench of 2 cells with the learned potential PET-MAD, 64 runs (174 atoms): 3,325 to 5,804 s each on 4 vCPUs (AMD EPYC, Intel Xeon).", "r²SCAN relaxation in our DFT code, 128 runs (174 atoms): 193 to 1,130 s each on 16 vCPUs (AMD EPYC, Intel Xeon).", "HSE06 single point in our DFT code, 4 runs (174 atoms): 570 to 1,102 s each on 16 vCPUs (AMD EPYC, Intel Xeon)."]}